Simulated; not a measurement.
{"formula": "NbMoGaC", "space_group": "P6_3mc", "property": "relaxed structure and formation energy", "method": {"name": "r²SCAN", "program": "dft", "known_error": "On alloys and other crystals with few anions or none in our tests, it missed measured formation enthalpies by 0.05 eV per atom and volumes by 1.5% on average. Its competing phases and elements may have used any of our builds. Put on one zero, their energies agreed within 0.13 meV per atom in nine of ten, but about one magnetic run in fifty ended in another state."}, "notes": ["A learned potential took the relaxation's first steps, and DFT finished it. No distortion of lower symmetry was looked for, except any that an order of spins or orbitals brings, so the crystal may be unstable against one.", "The hull is built from a list of measured and predicted phases of these elements, in the same method. Most of those were relaxed by a learned potential and then loosely by DFT, which in a few left the potential's cell as it was.", "In our tests the cohesive energies of 22 transition metals missed by 0.4 eV per atom on average, and a compound carries its elements' errors in proportion.", "The states at the Fermi level are averaged over about 0.1 eV.", "The formation energy is relative to bcc Nb, bcc Mo, α-Ga and graphite.", "Our list of phases has no other structure of this formula, so none was compared."], "values": {"formation_energy_eV_per_atom": -0.368, "energy_above_hull_meV_per_atom": 52, "cohesive_energy_eV_per_atom": 6.0, "band_gap_eV": 0.0, "states_at_fermi_level_per_eV_per_atom": 0.53, "unenhanced_sommerfeld_coefficient_mJ_per_K2_per_mol_of_atoms": 1.26, "density_g_per_cm3": 8.12, "volume_Å3_per_atom": 13.84, "magnetic_order": "none", "dimensions_of_bonding": 3, "is_polar": true, "nearest_neighbours_Å": {"Mo–C": 2.12, "Nb–C": 2.18, "Mo–Ga": 2.74}, "neighbours": {"Nb": "3 C at 2.18 Å, 3 Ga at 2.82 Å, 3 Mo at 2.96 Å and 6 Nb at 3.12 Å", "Mo": "3 C at 2.12 Å, 3 Ga at 2.74 Å, 3 Nb at 2.96 Å and 6 Mo at 3.12 Å", "Ga": "3 Mo at 2.74 Å, 3 Nb at 2.82 Å and 6 Ga at 3.12 Å [anticuboctahedron]", "C": "3 Mo at 2.12 Å and 3 Nb at 2.18 Å [CMo₃Nb₃ octahedron, angles 87 to 95°]"}, "lowest_mixture_of_other_formulas": [{"formula": "Nb6C5", "space_group": "P3_112", "share_of_atoms": 0.458, "formation_energy_eV_per_atom": -0.702, "structure_is_by_analogy": true}, {"formula": "MoGa2", "space_group": "Cmcm", "share_of_atoms": 0.325, "formation_energy_eV_per_atom": -0.184, "structure_is_from": "Alexandria"}, {"formula": "Mo3Ga", "space_group": "Pm-3n", "share_of_atoms": 0.133, "formation_energy_eV_per_atom": -0.187, "structure_is_from": "the Materials Project"}, {"formula": "MoC", "space_group": "P-6m2", "share_of_atoms": 0.083, "formation_energy_eV_per_atom": -0.159, "structure_is_from": "the Materials Project"}], "energy_above_that_mixture_meV_per_atom": 52}, "structure": {"cell": {"a": 3.118, "c": 13.154}, "sites": [["Nb", "2b", "1/3", "2/3", 0], ["Mo", "2b", "1/3", "2/3", 0.3215], ["Ga", "2b", "1/3", "2/3", 0.6646], ["C", "2a", 0, 0, 0.4061]], "relaxed_in": "r²SCAN", "before_relaxation": {"source": "a calculated one from the Open Quantum Materials Database", "space_group": "P6_3mc", "cell": {"a": 3.126, "c": 13.309}, "sites": [["Nb", "2b", "1/3", "2/3", 0], ["Mo", "2b", "1/3", "2/3", 0.3219], ["Ga", "2b", "1/3", "2/3", 0.6649], ["C", "2a", 0, 0, 0.406]]}}, "notes_on_the_results": {"notes": ["Through its 3 C, Nb shares edges with 3 Mo, and corners with 6 Nb (Nb–C–Nb 91°) and 3 Mo. Through its 3 C, Mo shares edges with 3 Nb, and corners with 3 Nb and 6 Mo (Mo–C–Mo 95°). That count leaves out Ga.", "No lower state came from starting with parallel or opposed spins."]}, "run_times": {"relaxation_and_ground_state": ["The learned potential PET-MAD, first guess at the structure, which DFT may not use (8 atoms): 9 s on 4 vCPUs (AMD EPYC).", "r²SCAN single point, 8 runs (8 atoms): from 7 s to 25 s (both of those: 363 k-points, spin-polarised, light settings) on 4 vCPUs, summing to 1.8 min.", "r²SCAN single point, 3 runs (spin-polarised, light settings): from 22 s to 37 s (both of those: 16 atoms, 216 k-points) on 16 vCPUs, summing to 88 s.", "r²SCAN relaxation (8 atoms, 432 k-points, 6 steps): 19 s on 4 vCPUs (Intel Xeon).", "r²SCAN relaxation (8 atoms, 1,024 k-points, 5 steps): 7 s on 16 vCPUs (AMD EPYC).", "r²SCAN single point with band energies (8 atoms, 507 k-points, bands at 164 k-points): 27 s on 4 vCPUs (Intel Xeon).", "Together these used 36 vCPU-minutes."]}}